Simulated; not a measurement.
{"formula": "GdTa3O9", "space_group": "P2_1/m", "property": "thermal expansion", "method": {"name": "harmonic phonons by finite displacements in r²SCAN", "program": "Our DFT code for the forces and phonopy 4.13 for the interpolation, with our own scripts for the force constants and sums", "known_error": "In our tests of r²SCAN, 11 of 136 crystals with a measured structure had an imaginary mode, and in 7 crystals whose lowest mode was at 20i to 73i cm⁻¹, VASP's lay within 9 cm⁻¹ of it."}, "notes": ["The values leave out spin–orbit coupling.", "The remaining notes are on the crystal's structure and ground state.", "In a wide-gap oxide of Ti, V, Nb, Ta, Mo or W, the gap in r²SCAN is typically 0 to 15% below the measured edge of absorption, by our tests.", "r²SCAN can choose the wrong magnetic order, or give one to a crystal that really has none."], "caution": "Some of these results are doubtful; see the notes after them.", "structure": {"cell": {"a": 5.313, "b": 7.485, "c": 8.223, "beta": 92.44}, "sites": [["Gd", "2e", 0.0338, 0.25, 0.4349], ["Ta", "2a", 0, 0, 0], ["Ta", "4f", 0.4729, 0.0074, 0.6984], ["O", "2e", 0.0947, 0.25, 0.9807], ["O", "2e", 0.3422, 0.25, 0.657], ["O", "2e", 0.4295, 0.25, 0.3122], ["O", "4f", 0.1506, 0.5613, 0.7855], ["O", "4f", 0.2616, 0.5409, 0.467], ["O", "4f", 0.3226, 0.5536, 0.1204]], "relaxed_in": "r²SCAN", "starting_structure": "a calculated one from the Materials Project"}, "values": {"mean_linear_expansion_at_300_K_1e-6_per_K": null}, "ground_state": {"method": "r²SCAN", "program": "our DFT code", "energy_above_hull_meV_per_atom": 0, "magnetic_order": "antiferromagnetic", "kind_of_order_is_decided_in_this_method": false}, "notes_on_the_results": {"notes": ["No expansion was calculated, since the quasi-harmonic approximation needs every phonon to be real.", "There are imaginary modes at 4 of the 8 wavevectors that were calculated. The lowest calculated mode is 45i cm⁻¹ at Γ. It has 92% of its kinetic energy on Ta, and moves the atoms mostly along b. Ta moves furthest. So the crystal would distort at 0 K, unless zero-point motion prevents it. Heat can make such a structure stable, which harmonic phonons can't show.", "The remaining notes are on the crystal's structure and ground state.", "Learned potentials relaxed some other structures of this formula and put them higher, and DFT didn't calculate them, so one may still be lower.", "The magnetic order is undecided, since the lowest states are too close to rank with confidence."]}, "run_times": {"this_property": ["Our DFT code, r²SCAN single point, 196 runs (spin-polarised): from 19 s (26 atoms, 32 k-points) to 2.3 min (52 atoms, 16 k-points) on 16 vCPUs (AMD EPYC), summing to 2.9 h.", "Our DFT code, PBEsol single point, 2 runs (26 atoms, spin-polarised): 73 s (36 k-points) and 94 s (126 k-points) on 4 vCPUs.", "Our DFT code, PBEsol relaxation (26 atoms, 36 k-points, spin-polarised, 6 steps): 13 s on 16 vCPUs (AMD EPYC).", "Our DFT code, PBEsol single point with band energies (26 atoms, 126 k-points, bands at 96 k-points, spin-polarised): 66 s on 16 vCPUs (AMD EPYC).", "Our DFT code, PBEsol single point with band energies (26 atoms, 126 k-points, bands at 43 k-points, spin-polarised): 2.1 min on 4 vCPUs (Intel Xeon 6975P-C).", "Our DFT code, PBEsol single point with band energies (26 atoms, 126 k-points, bands at 34 k-points, spin-polarised): 4 s on one H100 GPU.", "Our DFT code, PBEsol DFPT permittivity and Born charges with their ground state (26 atoms, 36 k-points, 144-point k-mesh for the field's response in a reduced basis, spin-polarised): 4.2 min on 16 vCPUs (AMD EPYC).", "phonopy, phonon spectrum and thermal properties from given force constants (26 atoms): 10 s on 4 vCPUs (AMD EPYC).", "phonopy, phonon density of states from given force constants (26 atoms): 4 s on 4 vCPUs (AMD EPYC).", "Together these used 48 vCPU-hours and 4 s of an H100."]}}